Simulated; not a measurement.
{"material": "amorphous SiO₂/largely crystalline HfO₂ with an oxide layer of 50% Lu and 50% Sc", "family": "dipole layers between amorphous silica and largely crystalline hafnia", "design": {"dopant": "Sc", "codopant": "Lu", "share": 50}, "added_cations_1e14_per_cm2": {"Lu": 3.63, "Sc": 3.63}, "method": "Learned potentials made this structure. NEP89 quenched the two films, and PET-MAD relaxed them, and then, with every mass set to 25 u, melted the middle of the stack at 5000 K, held it at 3200 K for 4.5 ps, cooled it to 1400 K in 9 ps and then to 100 K, and relaxed it. r²SCAN at 500 eV (PAW, Γ point, dipole correction) then relaxed it for up to 12 steps, towards 0.12 eV/Å. Atoms tagged 0 stayed where the potentials put them, and those tagged 2 moved as one body. The undoped stacks' and crystalline oxides' values were calculated beforehand in the DFT code, with the same PAW files. A threshold shift is the vacuum step of a blank, which is the same stack with a layer of HfO₂, less this stack's.", "check_against_measurements": "This method missed its check: for six elements, differences between mean shifts were 0.32 V off, where 0.25 was allowed and predicting no change gives 0.44. That supports a large change's direction, and not its size. The other quantities are unchecked. No measured shift was compared for Lu. Measured with Sc alone, in other stacks: −0.05 V for a whole film of its oxide, with fixed charge taken out (Adachi et al., ECS Transactions 11(4), 157, 2007).", "limits": "There is no silicon channel, gate metal or fixed charge, and the layer was put at the interface by hand. The potentials have no explicit long-range electrostatics. PET-MAD's energies favour large dipoles more than r²SCAN's do, so it probably exaggerates differences between layers. The slab's free faces can set its gap. The melt's height is fixed by an assumed volume for each oxide, which the added thickness mostly repeats.", "note": "This is one small glass. Its step scatters from glass to glass by 0.6 to 1.2 V, depending on the layer, so only the mean of many is a prediction. A state's shares are as the DFT code divides it among the atoms, and another division would give other shares.", "zero_of_the_shifts": "The blank only adds HfO₂ to HfO₂, which should shift nothing, yet its vacuum step lies 0.26 ± 0.05 V from that of the stack with no layer, for an unknown cause. So the zero of these shifts is unsure by about that much, and those from the blank were mostly more negative than the measured ones. This layer's mean shift is negative from the blank and positive from the stack with no layer, so the calculation doesn't show which way it moves a threshold.", "threshold_shift_of_all_cells_V": {"mean": -0.151, "standard_error": 0.079, "cells": 128, "mean_from_the_stack_with_no_layer": 0.113}, "r2SCAN": {"vacuum_step_hafnia_less_silica_eV": 0.594, "slab_gap_eV": 3.384, "highest_filled_state_shares": {"Si": 0.0, "O": 0.95, "Hf": 0.04, "Sc": 0.0, "Lu": 0.0}, "lowest_empty_state_shares": {"Si": 0.17, "O": 0.58, "Hf": 0.07, "Sc": 0.14, "Lu": 0.04}, "threshold_shift_V": -1.861, "largest_force_left_eV_per_angstrom": 0.779, "dopants": {"Lu": {"effective_coordination_number": 5.15, "oxygen_bond_angstrom": 2.205, "share_of_its_oxygens_on_Si": 0.5, "share_of_its_oxygens_on_Hf": 0.61}, "Sc": {"effective_coordination_number": 4.85, "oxygen_bond_angstrom": 2.035, "share_of_its_oxygens_on_Si": 0.12, "share_of_its_oxygens_on_Hf": 0.82}}, "Si_O_Si_bridges": 44, "oxygens_on_one_Si": 8, "O_O_bonds": 0}, "structure_from_the_learned_potentials": {"cell_angstrom": [10.5, 10.5, 29.0], "elements": "Si O Si O O O O O O Si O O Si O O O Si O O O Si O O O Si O O O O O Si O Si Si Si Si Si Si O O O O O Si Si O O O Si O O Si O Si Si O O Si O Si O O O O Si O O O O O Si O O O O Hf O O O O Hf O O Hf O Hf Hf O O O O O Hf O Hf O Hf O Hf Hf Hf O Hf O Hf O Hf O Hf O O Hf O O Hf O Hf O O O O O O Hf Hf Hf Hf O O O O Hf O O O O O O O O O Hf O O O O Sc O Lu O O O Sc Lu Sc O Sc Lu O Lu O O O O", "tags": "11010110011110111000000011111010111100011100100100101001100110111001000112222112122212121111211211121212221122211211221112111221122222221111221211111111111111111111", "positions_angstrom": [[1.154, 5.688, 12.482], [10.202, 2.409, 11.922], [9.562, 9.841, 6.568], [8.718, 7.02, 13.361], [8.583, 8.67, 5.96], [3.376, 6.524, 17.052], [0.146, 10.48, 13.815], [3.155, 3.699, 8.124], [9.185, 4.072, 5.864], [3.738, 6.53, 11.033], [10.209, 0.35, 10.62], [1.93, 9.191, 15.313], [7.823, 8.359, 9.699], [2.905, 9.26, 7.856], [3.801, 7.928, 10.183], [5.981, 3.529, 10.168], [2.861, 9.094, 9.484], [1.441, 1.63, 7.559], [7.373, 2.01, 6.043], [2.531, 6.176, 7.574], [7.741, 3.559, 6.495], [5.068, 5.57, 7.853], [2.299, 7.861, 5.633], [6.284, 1.317, 8.315], [1.703, 10.397, 14.197], [1.318, 2.935, 9.879], [9.348, 8.78, 9.376], [5.211, 6.027, 11.571], [8.01, 0.595, 12.285], [8.574, 0.166, 7.585], [6.592, 10.162, 11.894], [7.752, 3.458, 8.15], [3.468, 0.435, 11.777], [6.946, 2.578, 9.241], [5.697, 4.308, 11.63], [9.122, 1.367, 11.275], [7.122, 0.737, 7.058], [2.515, 6.272, 5.956], [0.587, 4.054, 7.579], [3.27, 10.467, 10.237], [4.469, 3.646, 12.37], [3.308, 5.403, 9.975], [2.121, 0.061, 5.655], [1.067, 1.28, 5.99], [9.266, 7.074, 11.847], [4.037, 5.784, 5.479], [10.129, 0.573, 5.656], [1.358, 8.772, 9.983], [3.575, 5.255, 8.408], [0.416, 9.106, 7.08], [7.045, 4.445, 12.509], [7.108, 8.424, 6.659], [10.424, 6.005, 11.442], [5.492, 5.781, 6.293], [1.964, 9.177, 6.53], [6.912, 9.521, 10.413], [5.134, 0.445, 11.942], [1.657, 3.068, 8.295], [7.347, 8.009, 8.219], [1.258, 2.764, 11.478], [8.009, 7.122, 10.784], [6.373, 9.893, 6.5], [2.782, 10.018, 12.947], [2.579, 6.545, 12.209], [10.422, 9.278, 10.445], [0.985, 2.749, 5.281], [1.237, 5.369, 5.408], [8.121, 2.0, 10.202], [6.233, 7.219, 6.027], [6.572, 4.59, 5.967], [0.334, 4.105, 5.978], [9.97, 8.569, 11.85], [7.831, 2.406, 15.888], [2.383, 8.139, 21.898], [0.62, 3.206, 23.714], [4.132, 7.025, 22.185], [5.878, 5.619, 21.699], [0.759, 1.053, 20.029], [4.708, 7.38, 14.779], [7.636, 0.399, 23.65], [4.361, 3.2, 18.423], [4.128, 3.21, 23.712], [0.627, 0.396, 23.656], [4.126, 1.774, 22.187], [0.461, 7.024, 20.21], [0.632, 7.022, 22.192], [9.358, 6.002, 19.368], [7.624, 3.208, 23.709], [2.851, 4.877, 15.064], [0.519, 3.624, 16.371], [2.05, 8.451, 18.847], [8.716, 4.747, 15.424], [9.375, 4.358, 23.287], [2.168, 1.353, 14.826], [5.863, 8.043, 19.585], [2.371, 0.362, 21.702], [9.432, 0.593, 19.388], [1.895, 0.152, 17.69], [5.298, 6.222, 16.488], [2.374, 4.357, 23.287], [2.6, 10.393, 19.589], [5.876, 2.89, 21.892], [9.54, 6.552, 15.401], [4.125, 5.649, 23.653], [0.622, 1.772, 22.185], [4.138, 8.457, 23.713], [7.978, 8.614, 17.174], [0.758, 5.409, 18.492], [5.877, 4.359, 23.281], [7.632, 8.458, 23.711], [5.883, 8.142, 21.89], [0.909, 8.795, 17.158], [5.457, 2.304, 14.708], [9.375, 5.618, 21.706], [2.286, 6.436, 19.578], [7.525, 7.344, 15.49], [9.385, 9.61, 23.282], [9.386, 8.14, 21.898], [2.987, 2.908, 17.013], [9.88, 1.656, 17.703], [3.994, 1.695, 19.94], [0.637, 8.455, 23.719], [7.155, 9.628, 18.884], [2.046, 4.873, 17.011], [9.114, 3.434, 17.029], [7.628, 1.774, 22.181], [5.885, 9.607, 23.282], [7.63, 7.048, 20.04], [4.198, 7.0, 20.074], [5.88, 0.365, 21.699], [7.623, 5.651, 23.659], [7.632, 7.025, 22.186], [4.129, 0.399, 23.655], [2.373, 2.886, 21.901], [9.381, 0.365, 21.695], [2.368, 5.614, 21.703], [3.068, 4.651, 18.923], [4.507, 9.634, 19.566], [2.532, 1.806, 11.952], [6.745, 9.039, 13.02], [0.626, 5.647, 23.664], [2.384, 9.608, 23.287], [7.745, 1.534, 20.026], [9.374, 2.892, 21.893], [5.506, 4.544, 17.574], [0.687, 6.245, 13.905], [6.336, 1.196, 16.078], [5.596, 1.621, 17.84], [2.636, 7.062, 14.859], [6.134, 7.611, 17.674], [9.747, 9.426, 18.24], [0.966, 6.829, 16.349], [7.055, 3.702, 14.453], [8.745, 9.534, 14.099], [1.341, 1.783, 16.683], [7.476, 10.067, 15.81], [5.947, 0.654, 19.569], [3.563, 3.11, 14.177], [8.698, 4.266, 18.734], [6.409, 6.887, 13.628], [9.733, 8.654, 15.772], [1.549, 4.117, 12.347], [9.05, 6.846, 17.542], [5.916, 5.152, 14.875]]}, "structure_after_r2SCAN": {"cell_angstrom": [10.5, 10.5, 29.0], "elements": "Si O Si O O O O O O Si O O Si O O O Si O O O Si O O O Si O O O O O Si O Si Si Si Si Si Si O O O O O Si Si O O O Si O O Si O Si Si O O Si O Si O O O O Si O O O O O Si O O O O Hf O O O O Hf O O Hf O Hf Hf O O O O O Hf O Hf O Hf O Hf Hf Hf O Hf O Hf O Hf O Hf O O Hf O O Hf O Hf O O O O O O Hf Hf Hf Hf O O O O Hf O O O O O O O O O Hf O O O O Sc O Lu O O O Sc Lu Sc O Sc Lu O Lu O O O O", "tags": "11010110011110111000000011111010111100011100100100101001100110111001000112222112122212121111211211121212221122211211221112111221122222221111221211111111111111111111", "positions_angstrom": [[1.342, 5.659, 12.262], [10.33, 2.395, 11.897], [9.562, 9.841, 6.568], [8.888, 6.549, 13.122], [8.583, 8.67, 5.96], [3.508, 6.341, 17.4], [0.457, 10.437, 13.648], [3.155, 3.699, 8.124], [9.185, 4.072, 5.864], [3.942, 6.53, 10.954], [10.286, 0.317, 10.584], [2.276, 9.103, 15.093], [7.953, 8.333, 9.654], [2.905, 9.26, 7.856], [3.956, 7.915, 10.092], [6.012, 3.463, 10.165], [2.978, 9.094, 9.469], [1.441, 1.63, 7.559], [7.373, 2.01, 6.043], [2.531, 6.176, 7.574], [7.741, 3.559, 6.495], [5.068, 5.57, 7.853], [2.299, 7.861, 5.633], [6.284, 1.317, 8.315], [2.017, 10.301, 13.993], [1.322, 2.914, 9.85], [9.482, 8.743, 9.314], [5.393, 5.998, 11.478], [8.161, 0.637, 12.268], [8.574, 0.166, 7.585], [6.788, 10.184, 11.871], [7.752, 3.458, 8.15], [3.681, 0.435, 11.635], [6.99, 2.547, 9.246], [5.818, 4.263, 11.628], [9.241, 1.381, 11.231], [7.122, 0.737, 7.058], [2.515, 6.272, 5.956], [0.587, 4.054, 7.579], [3.529, 10.472, 10.09], [4.561, 3.69, 12.393], [3.367, 5.404, 9.972], [2.121, 0.061, 5.655], [1.067, 1.28, 5.99], [9.402, 6.919, 11.675], [4.037, 5.784, 5.479], [10.129, 0.573, 5.656], [1.5, 8.81, 10.06], [3.575, 5.255, 8.408], [0.416, 9.106, 7.08], [7.194, 4.34, 12.436], [7.108, 8.424, 6.659], [10.681, 6.018, 11.175], [5.492, 5.781, 6.293], [1.964, 9.177, 6.53], [7.106, 9.514, 10.402], [5.338, 0.482, 11.863], [1.657, 3.068, 8.295], [7.347, 8.009, 8.219], [1.394, 2.713, 11.442], [8.144, 7.021, 10.623], [6.373, 9.893, 6.5], [3.025, 9.898, 12.706], [2.782, 6.558, 12.128], [10.513, 9.243, 10.443], [0.985, 2.749, 5.281], [1.237, 5.369, 5.408], [8.224, 1.985, 10.145], [6.233, 7.219, 6.027], [6.572, 4.59, 5.967], [0.334, 4.105, 5.978], [10.007, 8.474, 11.806], [8.238, 2.497, 15.873], [2.773, 7.895, 21.674], [1.01, 2.962, 23.49], [4.522, 6.782, 21.961], [6.267, 5.375, 21.476], [1.172, 0.931, 19.838], [4.91, 7.376, 14.774], [8.026, 0.155, 23.426], [4.546, 2.965, 18.264], [4.518, 2.966, 23.488], [1.016, 0.153, 23.432], [4.515, 1.531, 21.963], [0.877, 6.623, 19.936], [1.022, 6.779, 21.968], [9.627, 5.796, 19.168], [8.013, 2.964, 23.486], [3.506, 5.026, 15.116], [0.958, 3.414, 15.849], [2.311, 8.347, 18.761], [9.143, 4.768, 15.333], [9.764, 4.114, 23.063], [2.585, 1.22, 14.587], [6.213, 7.827, 19.354], [2.76, 0.118, 21.478], [9.852, 0.523, 19.204], [2.25, 0.0, 17.471], [5.276, 6.035, 16.432], [2.763, 4.114, 23.063], [2.96, 10.187, 19.403], [6.265, 2.646, 21.668], [9.889, 6.564, 15.202], [4.514, 5.405, 23.429], [1.011, 1.528, 21.961], [4.528, 8.214, 23.49], [8.329, 8.541, 17.04], [0.723, 4.98, 18.048], [6.266, 4.115, 23.057], [8.021, 8.214, 23.487], [6.272, 7.898, 21.666], [1.271, 8.702, 17.027], [5.881, 2.397, 14.614], [9.764, 5.374, 21.482], [2.727, 6.186, 19.328], [8.061, 7.656, 15.115], [9.774, 9.367, 23.059], [9.775, 7.896, 21.674], [3.338, 2.763, 16.681], [10.344, 1.671, 17.564], [4.351, 1.469, 19.763], [1.026, 8.211, 23.495], [7.424, 9.4, 18.688], [2.238, 4.711, 16.82], [9.626, 3.476, 16.914], [8.017, 1.53, 21.957], [6.274, 9.364, 23.058], [7.978, 6.886, 19.824], [4.559, 6.761, 19.871], [6.269, 0.122, 21.476], [8.012, 5.407, 23.435], [8.021, 6.781, 21.962], [4.518, 0.155, 23.431], [2.763, 2.642, 21.678], [9.77, 0.121, 21.471], [2.758, 5.37, 21.48], [3.074, 4.253, 18.784], [4.852, 9.413, 19.366], [2.674, 1.742, 11.786], [6.958, 9.061, 12.989], [1.016, 5.403, 23.44], [2.773, 9.364, 23.063], [8.105, 1.315, 19.799], [9.764, 2.649, 21.669], [5.591, 4.403, 17.512], [0.927, 6.183, 13.703], [6.758, 1.25, 15.974], [5.857, 1.469, 17.666], [2.856, 7.069, 14.48], [6.461, 7.337, 17.409], [10.086, 9.365, 18.086], [1.365, 6.739, 16.107], [7.492, 3.779, 14.418], [9.007, 9.544, 14.087], [1.669, 1.618, 16.421], [7.921, 10.164, 15.794], [6.283, 0.461, 19.372], [3.938, 3.061, 14.296], [8.79, 4.132, 18.575], [6.655, 6.927, 13.617], [10.187, 8.679, 15.643], [1.727, 4.099, 12.216], [9.385, 6.806, 17.327], [6.424, 5.268, 14.947]]}, "run_times": ["melt and quench of 2 cells with the learned potential PET-MAD, 64 runs (164 atoms): 2,068 to 5,318 s each on 4 vCPUs (AMD EPYC, Intel Xeon).", "r²SCAN relaxation, 128 runs (164 atoms): 130 to 958 s each on 16 vCPUs (AMD EPYC, Intel Xeon).", "HSE06 single point, 4 runs (164 atoms): 495 to 709 s each on 16 vCPUs (AMD EPYC)."]}